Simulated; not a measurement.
{"formula": "Co7Ni", "space_group": "Fm-3m", "property": "surface energy and work function", "of": {"face": "(1 0 0)", "terminations": ["4 Co, with Co3Ni at 1.75 Å beneath it as cut", "Co3Ni, with 4 Co at 1.75 Å beneath it as cut"]}, "method": {"name": "r²SCAN on a slab", "program": "dft", "known_error": "In our r²SCAN tests on four faces of Fe and Ni, work functions were 0.25 to 1.0 eV too low, and Fe's mean surface energy matched measurement; other magnets' are untested."}, "notes": ["The slab was started in the crystal's magnetic order, and no other was tried at the face.", "The surface stress is rough: in our test on one face of a metal, it went from 0.8 to 1.9 N/m with the mesh and the thickness.", "The moments are sizes, for each element's outermost atoms, however deep those lie. Each is within a sphere whose radius is about 0.4 of its atom's shortest bond, so a change in that bond at the face changes the value by that alone.", "The cut breaks 48.9 Co–Co (2.48 Å) and 16.3 Co–Ni (2.48 Å) bonds per nm², for the two new faces together.", "The slab's two sides differ, so its energy and stress are their means, and any pair of numbers is in the order of the terminations.", "The slab is bare and stoichiometric. A learned potential (PET-OMat) chose its cut and starting positions, from which r²SCAN relaxed it, with its middle held. A reconstruction may have been missed, and no other thickness was tried.", "The remaining notes are on the crystal's structure and ground state.", "r²SCAN puts the magnetic metals Cr, Fe and Co too low in energy beside many of their compounds, so one that has been made can seem unstable, most of all where that element is among its competing phases.", "r²SCAN can give a metal moments that are too large, or that the real one lacks, and can choose the wrong order."], "values": {"mean_surface_energy_J_per_m2": 2.49, "work_function_eV": [4.4, 4.56], "mean_tensile_surface_stress_averaged_over_directions_N_per_m": 1.9, "outer_atoms_move_out_from_slab_middle_A": [{"Co": -0.04}, {"Co": -0.05, "Ni": -0.06}], "moment_within_spheres_of_topmost_atoms_μB": [{"Co": 2.06, "Ni": 0.79}, {"Co": 2.04, "Ni": 0.86}], "their_moment_within_spheres_in_the_crystal_μB": [{"Co": 1.99, "Ni": 0.74}, {"Co": 1.96, "Ni": 0.74}]}, "structure": {"cell": {"a": 7.009}, "sites": [["Co", "4a", 0, 0, 0], ["Co", "24d", 0, 0.25, 0.25], ["Ni", "4b", 0.5, 0.5, 0.5]], "relaxed_in": "r²SCAN", "starting_structure": "a calculated one from the Alexandria database", "slab": {"atoms": 24, "thickness_A": 10.5, "surface_cell": {"a": 4.96, "b": 4.96, "gamma": 90.0}}}, "ground_state": {"method": "r²SCAN", "program": "dft", "energy_above_hull_meV_per_atom": 17, "magnetic_order": "ferromagnetic"}, "run_times": {"this_property": ["The learned potential PET-OMat, first guess at the structure, which DFT may not use (8 atoms): 8 s on 4 vCPUs (Intel Xeon).", "The learned potential PET-OMat, screening and relaxations of candidate slabs, 3 runs (at most 96 atoms): from 23 s (1 face) to 40 s (7 faces) on 16 vCPUs (Intel Xeon), summing to 94 s.", "r²SCAN relaxation in a fixed cell, 4 runs (spin-polarised, cell with vacuum): from 49 s (24 atoms, 64 k-points, 4 steps) to 3.9 min (40 atoms, 48 k-points, 5 steps) on 16 vCPUs (Intel Xeon), summing to 9.8 min.", "r²SCAN single point, 4 runs (spin-polarised, cell with vacuum): from 64 s (24 atoms, 121 k-points) to 3.2 min (40 atoms, 88 k-points) on 16 vCPUs, summing to 7.3 min.", "r²SCAN single point, 3 runs (8 atoms, spin-polarised): from 2.9 min (2,299 k-points) to 6.2 min (2,376 k-points) on 4 vCPUs (Intel Xeon), summing to 12 min.", "Together these used 5.8 vCPU-hours.", "These runs were for 4 cuts of its faces together."]}}